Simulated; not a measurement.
{"formula": "EuSi2", "space_group": "P6/mmm", "property": "altermagnetism and spin splitting", "method": {"name": "r²SCAN", "program": "dft", "known_error": "Its classing of a given order agreed with a second analysis for all 137 antiferromagnets in our tests, so it is as sure as the calculated order and structure."}, "notes": ["These values belong to the calculated collinear order, which may well not be the real one, and another order would have others.", "The remaining notes are on the crystal's structure and ground state.", "A real form can lie above another if it is made at high pressure or temperature. DFT can also misrank two forms, as r²SCAN puts rutile above anatase, and hcp Co above bcc.", "r²SCAN puts Eu's filled 4f levels too high, which narrows the gap of a compound of divalent Eu or closes it, and its volume can be 5% too small. It also binds trivalent Eu too weakly, by about 0.6 eV for each Eu atom beyond its usual error, in our test against measurement.", "r²SCAN can choose the wrong magnetic order in a metal."], "caution": "The crystal's structure or ground state is in some doubt; see the notes after the results.", "structure": {"cell": {"a": 4.057, "c": 4.286}, "sites": [["Eu", "1a", 0, 0, 0], ["Si", "2d", "1/3", "2/3", 0.5]], "relaxed_in": "r²SCAN", "starting_structure": "a calculated one from the Materials Project"}, "values": {"is_altermagnet": false, "largest_spin_moment_within_a_sphere_μB": 6.73}, "ground_state": {"method": "r²SCAN", "program": "dft", "energy_above_hull_meV_per_atom": 40, "magnetic_order": "antiferromagnetic"}, "notes_on_the_results": {"notes": ["In the calculated order, spins are opposed in 2/3 of the Eu–Eu pairs at 4.06 Å and in all at 4.29 Å. The real crystal's pattern can be another.", "It isn't an altermagnet, since a translation takes one spin's atoms to the other's, which makes the two spins' bands the same at every k-point. None of the orders that were searched is one.", "The remaining notes are on the crystal's structure and ground state.", "The crystal lies 40 meV per atom above another structure of this formula, a measured one (COD 1527357) in space group I4_1/amd.", "A non-collinear magnetic order, of which none was calculated, is likely to be lower."]}}